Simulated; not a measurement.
{"formula": "Cu3B7O13Cl", "space_group": "F-43c", "property": "electric field gradients and quadrupole couplings", "method": {"name": "r²SCAN+U (U = 3 eV on Cu)", "program": "dft", "known_error": "In our tests on 74 crystals, none a known magnet or with a U, 83 quadrupole couplings lay typically 10% from the measured ones, but small ones can be far off, and in four salts with nearly degenerate d orbitals Fe's Mössbauer splittings were mostly 1.6 to 3 times too large."}, "notes": ["The gradients are for atoms at rest. Vzz is the tensor's principal value of largest size. A coupling is the size of eQVzz/h, for the isotope's tabulated quadrupole moment Q (Stone, IAEA, INDC(NDS)-0833, 2021). A site's number counts its element's sites in the structure's order.", "The gradients are those of the magnetic state, whose order, uneven filling of the orbitals or slight distortion can give a site a gradient or an asymmetry that the structure's symmetry forbids. Where it makes a site's atoms differ, the largest is given. An NQR line leaves out the hyperfine field of that order, which would split it.", "The remaining notes are on the crystal's structure and ground state.", "In our tests on ten oxides and oxychlorides of divalent Cu, the gap in r²SCAN with a U missed measured ones by 0.4 eV on average, and was from 1.0 too narrow to 0.4 too wide.", "r²SCAN+U can choose the wrong magnetic order, or give one to a crystal that really has none."], "caution": "The crystal's structure or ground state is in some doubt; see the notes after the results.", "values": {"sites": {"Cu": {"Vzz_1e21_V_per_m2": -19.9, "asymmetry": 0.0, "Vzz_axis": "along ⟨100⟩", "isotope": "63Cu", "quadrupole_coupling_size_MHz": 106, "highest_NQR_line_MHz": 52.8}, "B1": {"Vzz_1e21_V_per_m2": 0.0}, "B2": {"Vzz_1e21_V_per_m2": 1.36, "asymmetry": 0.0, "isotope": "11B", "quadrupole_coupling_size_MHz": 1.33, "highest_NQR_line_MHz": 0.666}, "O1": {"Vzz_1e21_V_per_m2": 0.0}, "O2": {"Vzz_1e21_V_per_m2": -11.2, "asymmetry": 0.26, "isotope": "17O", "quadrupole_coupling_size_MHz": 6.91, "highest_NQR_line_MHz": 2.05}, "Cl": {"Vzz_1e21_V_per_m2": 0.0}}}, "structure": {"cell": {"a": 11.93}, "sites": [["Cu", "24c", 0, 0.25, 0.25], ["B", "24d", 0.25, 0, 0], ["B", "32e", 0.0811, 0.0811, 0.0811], ["O", "8a", 0, 0, 0], ["O", "96h", 0.0174, 0.0994, 0.1804], ["Cl", "8b", 0.25, 0.25, 0.25]], "relaxed_in": "r²SCAN+U (U = 3 eV on Cu)", "starting_structure": "a calculated one from the Materials Cloud three-dimensional crystals database, as copied in the data set Massive Atomic Diversity"}, "ground_state": {"method": "r²SCAN+U", "program": "dft", "energy_above_hull_meV_per_atom": 0, "magnetic_order": "antiferromagnetic"}, "notes_on_the_results": {"notes": ["Among the atoms of Cu, Vzz lies along 3 different directions.", "By Löwdin's projections, Cu's d orbitals hold 9.21 electrons, and dxy + dx²−y² − (dxz + dyz)/2 − dz² is −0.73, with z along the axis of Vzz. These counts move charge from anions to cations, so they compare only between sites with like neighbours, and to about 0.03 electron. A positive imbalance makes Vzz more positive, but uneven p orbitals, which aren't counted, often outweigh it.", "At B1, Vzz is under 0.005 in size, and is counted as zero.", "The remaining notes are on the crystal's structure and ground state.", "In rougher runs, whose k-points may differ, another magnetic order lies only 1.8 meV per Cu above the one that is given, and has a gap in r²SCAN+U that is about 0.4 eV narrower.", "The electrons with a U may settle in several states, and this is the lowest that a search found in this cell."]}, "run_times": {"this_property": ["r²SCAN+U single point with electric field gradients (48 atoms, 5×5×5 k-mesh, spin-polarised): 73 s on 16 vCPUs (AMD EPYC).", "r²SCAN+U single point (48 atoms, 5×5×5 k-mesh, spin-polarised): 1.7 min on 16 vCPUs (AMD EPYC).", "Together these used 46 vCPU-minutes."]}}